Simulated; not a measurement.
{"formula": "Na4Al3Ge3O12Cl", "space_group": "P-43n", "property": "phonon spectrum", "method": {"name": "harmonic phonons by finite displacements in r²SCAN", "program": "The DFT code for the forces and phonopy 4.13 for the interpolation, with our own scripts for the force constants and sums", "known_error": "In our tests of r²SCAN on insulators without moments, the highest optical frequency at Γ, without any longitudinal shift, was typically 1.3% from the measured one (91 crystals) and the entropy at 298 K 1.2% (62), with nine in ten within about 6 and 4%, but one soft polar mode was 30% too low."}, "notes": ["The force constants are from frozen waves at 4 distinct wavevectors, on a superlattice that is at least 18 Å across.", "The LO–TO splitting is from Born charges and ε∞ found by perturbation theory with r²SCAN.", "The sums over the modes are given whether or not the crystal survives to each temperature, and leave out anharmonicity and thermal expansion.", "An instability between the calculated wavevectors could be missed, as could a weak one to a uniform strain.", "The Debye temperature is that of a Debye spectrum with the same mean frequency, and can lie far from the usual one, which rests on the sound waves.", "The dispersion's lines are in the reciprocal axes of the conventional cell, and run from Γ up to the wave that doubles the primitive cell. A point with * is interpolated, which is least sure for the lowest branches, and can make a real mode imaginary. At ζ = 0 the longitudinal modes have their shift for that direction. Only the lowest and the highest modes are listed, and … stands for the rest.", "The remaining notes are on the crystal's structure and ground state.", "The gap in r²SCAN is typically 20 to 30% too narrow, by our tests."], "values": {"has_imaginary_modes": false, "highest_frequency_cm-1": 949, "optical_frequencies_at_gamma_cm-1": [79, 79, 79, 87, 87, 87, 97, 97, 97, 99, 99, 99, 109, 109, 109, 112, 112, 112, 128, 128, 143, 143, 143, 147, 167, 167, 167, 176, 176, 176, 179, 179, 182, 182, 182, 182, 186, 186, 186, 201, 201, 201, 206, 209, 209, 209, 212, 212, 212, 218, 218, 227, 227, 227, 248, 248, 257, 257, 257, 260, 265, 265, 265, 288, 288, 288, 311, 311, 311, 313, 331, 331, 349, 349, 349, 350, 350, 350, 355, 355, 355, 381, 381, 381, 427, 427, 450, 466, 479, 479, 497, 497, 497, 552, 552, 576, 576, 576, 587, 587, 587, 609, 618, 618, 618, 641, 641, 641, 644, 644, 644, 824, 842, 842, 842, 845, 845, 845, 858, 858, 858, 858, 858, 858, 899, 902, 902, 911, 911, 911, 934, 934, 949, 949, 949], "frequencies_at_zone_boundary_cm-1": {"M": [55, 57, 57, 57, 75, 77, 77, 77, 91, 91, 92, 92, 92, 95, 104, 108, 119, 119, 129, 129, 133, 134, 135, 140, 140, 143, 143, 144, 152, 152, 159, 165, 167, 168, 176, 177, 182, 182, 188, 193, 193, 196, 198, 199, 200, 208, 208, 210, 210, 214, 214, 215, 216, 216, 221, 248, 248, 248, 250, 251, 260, 266, 269, 269, 271, 274, 286, 287, 291, 296, 296, 314, 322, 323, 323, 331, 333, 342, 342, 360, 360, 360, 364, 364, 380, 407, 424, 424, 433, 436, 471, 476, 482, 482, 493, 502, 546, 568, 569, 569, 571, 594, 599, 601, 601, 602, 617, 622, 622, 622, 649, 649, 664, 664, 833, 834, 837, 837, 843, 844, 857, 857, 858, 858, 859, 859, 899, 903, 907, 907, 908, 911, 930, 934, 944, 946, 946, 948], "X": [57, 57, 60, 60, 79, 79, 89, 89, 91, 91, 92, 92, 101, 101, 102, 102, 103, 103, 110, 110, 127, 127, 130, 130, 130, 130, 165, 165, 167, 167, 170, 170, 172, 172, 179, 179, 186, 186, 192, 192, 193, 193, 196, 196, 200, 200, 206, 206, 209, 209, 214, 214, 219, 219, 224, 224, 249, 249, 254, 254, 260, 260, 265, 265, 279, 279, 283, 283, 295, 295, 298, 298, 330, 330, 336, 336, 345, 345, 353, 353, 360, 360, 361, 361, 380, 380, 413, 413, 442, 442, 472, 472, 485, 485, 501, 501, 557, 557, 570, 570, 580, 580, 592, 592, 611, 611, 618, 618, 643, 643, 646, 646, 650, 650, 831, 831, 843, 843, 844, 844, 858, 858, 858, 858, 858, 858, 899, 899, 906, 906, 911, 911, 931, 931, 944, 944, 948, 948], "R": [71, 71, 71, 71, 81, 81, 81, 81, 81, 81, 85, 85, 85, 85, 85, 85, 129, 129, 129, 129, 142, 142, 142, 142, 142, 142, 143, 143, 156, 156, 156, 156, 156, 156, 184, 184, 184, 184, 184, 184, 189, 189, 201, 201, 201, 201, 201, 201, 214, 214, 214, 214, 214, 214, 247, 247, 247, 247, 247, 247, 268, 268, 268, 268, 268, 268, 298, 298, 298, 298, 298, 298, 327, 327, 327, 327, 327, 327, 334, 334, 362, 362, 362, 362, 424, 424, 424, 424, 424, 424, 482, 482, 482, 482, 482, 482, 568, 568, 568, 568, 568, 568, 613, 613, 613, 613, 613, 613, 623, 623, 623, 623, 680, 680, 837, 837, 837, 837, 837, 837, 856, 856, 859, 859, 859, 859, 906, 906, 906, 906, 906, 906, 942, 942, 942, 942, 942, 942]}, "dispersion_cm-1": {"(ζ, 0, 0)": {"ζ = 0": [0, 0, 0, 79, 79, 79, 87, 87, 87, 97, 97, 98, 99, 99, 102, 109, 109, 112, 112, 112, 112, 128, 128, 143, 143, 143, 147, 167, 167, 167, "…", 902, 902, 911, 911, 911, 930, 934, 934, 949, 949, 949], "ζ = 1/4*": [31, 31, 49, 77, 77, 78, 88, 88, 90, 92, 92, 95, 97, 102, 102, 107, 107, 109, 110, 114, 114, 127, "…", 930, 933, 938, 948, 948, 948], "ζ = 1/2": [57, 57, 60, 60, 79, 79, 89, 89, 91, 91, 92, 92, 101, 101, 102, 102, 103, 103, 110, 110, 127, 127, 129, 129, 130, 130, 165, 165, 167, 167, "…", 906, 906, 911, 911, 931, 931, 944, 944, 948, 948]}, "(ζ, ζ, 0)": {"ζ = 0": [0, 0, 0, 79, 79, 79, 87, 87, 87, 97, 97, 98, 99, 99, 102, 109, 109, 112, 112, 112, 112, 128, 128, 143, 143, 143, 147, 167, 167, 167, "…", 902, 902, 911, 911, 911, 930, 934, 934, 949, 949, 949], "ζ = 1/4*": [32, 42, 65, 73, 79, 81, 84, 84, 85, 87, 93, 94, 98, 99, 101, "…", 935, 938, 947, 948, 949], "ζ = 1/2": [55, 57, 57, 57, 75, 77, 77, 77, 91, 91, 91, 92, 92, 95, 104, 108, 119, 119, 129, 129, 133, "…", 930, 934, 944, 946, 946, 948]}, "(ζ, ζ, ζ)": {"ζ = 0": [0, 0, 0, 79, 79, 79, 87, 87, 87, 97, 97, 98, 99, 99, 102, 109, 109, 112, 112, 112, 112, 128, 128, 143, 143, 143, 147, 167, 167, 167, "…", 902, 902, 911, 911, 911, 930, 934, 934, 949, 949, 949], "ζ = 1/4*": [44, 44, 66, 66, 81, 81, 81, 85, 85, 88, 92, 96, 99, 99, 99, 101, 101, 116, 116, 120, 125, 133, 133, "…", 911, 933, 936, 936, 946, 946, 949], "ζ = 1/2": [71, 71, 71, 71, 81, 81, 81, 81, 81, 81, 85, 85, 85, 85, 85, 85, 129, 129, 129, 129, 142, 142, 142, 142, 142, 142, 143, 143, 156, 156, 156, 156, 156, 156, 184, 184, 184, 184, 184, 184, 189, 189, 201, 201, 201, 201, 201, 201, 214, 214, 214, 214, 214, 214, 247, 247, 247, 247, 247, 247, 268, 268, 268, 268, 268, 268, 299, 299, 299, 299, 299, 299, 327, 327, 327, 327, 327, 327, "…", 837, 837, 837, 837, 837, 837, 856, 856, 859, 859, 859, 859, 905, 905, 905, 905, 905, 905, 942, 942, 942, 942, 942, 942]}}, "density_of_states": {"bin_width_cm-1": 50, "percent_of_modes": [1, 9, 9, 13, 10, 8, 6, 5, 3, 4, 0, 5, 6, 1, 0, 0, 4, 5, 8]}, "mean_frequency_cm-1": 394, "mean_frequency_by_element_cm-1": {"Na": 184, "Al": 488, "Ge": 306, "O": 486, "Cl": 125}, "debye_temperature_of_the_mean_frequency_K": 757, "widest_gap_cm-1": 144, "branch_groups": [{"branches": 84, "range_cm-1": [0, 365], "kinetic_energy_percent": {"O": 41, "Na": 28, "Ge": 16}}, {"branches": 6, "range_cm-1": [380, 450], "kinetic_energy_percent": {"O": 63, "Al": 26}}, {"branches": 6, "range_cm-1": [466, 502], "kinetic_energy_percent": {"O": 86, "Ge": 10}}, {"branches": 18, "range_cm-1": [546, 680], "kinetic_energy_percent": {"O": 48, "Al": 38, "Ge": 14}}, {"branches": 6, "range_cm-1": [824, 845], "kinetic_energy_percent": {"O": 82, "Al": 13}}, {"branches": 6, "range_cm-1": [856, 859], "kinetic_energy_percent": {"O": 82, "Al": 12}}, {"branches": 6, "range_cm-1": [899, 911], "kinetic_energy_percent": {"O": 92}}, {"branches": 6, "range_cm-1": [930, 949], "kinetic_energy_percent": {"O": 82, "Al": 17}}], "zero_point_energy_meV_per_atom": 73.3, "vibrational_free_energy_meV_per_atom": {"50 K": 73, "100 K": 71, "200 K": 61, "298 K": 44, "600 K": -43, "1000 K": -212}, "vibrational_entropy_J_per_K_mol_atoms": {"50 K": 1.5, "100 K": 5.5, "200 K": 13.5, "298 K": 20.0, "600 K": 34.5, "1000 K": 46.4}, "isochoric_heat_capacity_J_per_K_mol_atoms": {"50 K": 3.3, "100 K": 8.4, "200 K": 14.7, "298 K": 18.2, "600 K": 22.6, "1000 K": 24.0}, "isochoric_specific_heat_at_298_K_J_per_g_K": 0.676, "mean_on_site_force_constant_N_per_m": {"Na": 52, "Al": 468, "Ge": 636, "O": 301, "Cl": 38}, "rms_displacement_along_one_axis_at_298_K_Å": {"Na": 0.128, "Al": 0.084, "Ge": 0.082, "O": 0.107, "Cl": 0.146}, "rms_displacement_along_one_axis_at_0_K_Å": {"Na": 0.068, "Al": 0.045, "Ge": 0.037, "O": 0.061, "Cl": 0.067}}, "structure": {"cell": {"a": 9.031}, "sites": [["Na", "8e", 0.1729, 0.1729, 0.1729], ["Al", "6c", 0.25, 0.5, 0], ["Ge", "6d", 0.25, 0, 0.5], ["O", "24i", 0.0746, 0.3572, 0.6434], ["Cl", "2a", 0, 0, 0]], "relaxed_in": "r²SCAN", "starting_structure": "a measured one from the Crystallography Open Database"}, "ground_state": {"method": "r²SCAN", "program": "dft", "energy_above_hull_meV_per_atom": 0, "magnetic_order": "none"}, "notes_on_the_results": {"notes": ["The optical frequencies at Γ are without the shift of the longitudinal modes, which takes none above the highest.", "The zone's boundary is listed only where a wave doubles the cell. The softest mode there has 29% of its kinetic energy on O, 28% on Ge, 19% on Cl and 17% on Na. Cl moves furthest."]}, "run_times": {"this_property": ["r²SCAN single point (46 atoms, 16 k-points): 37 s on 4 vCPUs (AMD EPYC).", "r²SCAN single point, 56 runs: from 16 s (46 atoms, 16 k-points) to 43 s (92 atoms, 8 k-points) on 16 vCPUs (AMD EPYC), summing to 25 min.", "r²SCAN DFPT permittivity and Born charges with their ground state (46 atoms, 3×3×3 k-mesh, further k-points of its own for the field's response): 32 s on 16 vCPUs (AMD EPYC).", "phonopy, phonon spectrum and thermal properties from given force constants (46 atoms): 5 s on 4 vCPUs (AMD EPYC).", "phonopy, phonon density of states from given force constants (46 atoms): 3 s on 4 vCPUs (AMD EPYC).", "phonopy, phonon dispersion from given force constants (46 atoms): 3 s on 4 vCPUs (AMD EPYC).", "Together these used 6.9 vCPU-hours."]}}